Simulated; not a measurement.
{"formula": "Ir3Te4Se2", "space_group": "C2/m", "property": "electric field gradients and quadrupole couplings", "method": {"name": "r²SCAN", "program": "dft", "known_error": "These runs use's own PAW data, which differ from the ground state's."}, "notes": ["The gradients are for atoms at rest. Vzz is the tensor's principal value of largest size. A coupling is the size of eQVzz/h, for the isotope's tabulated quadrupole moment Q (Stone, IAEA, INDC(NDS)-0833, 2021). A site's number counts its element's sites in the structure's order.", "Spin–orbit coupling is left out, which can move the gradients at and beside Ir and Te. In our tests it moved some heavy elements' by next to nothing, and Bi's in Bi₂Se₃ by over half."], "caution": "Some of these results are doubtful; see the notes after them.", "values": {"sites": {"Ir1": {"Vzz_1e21_V_per_m2": 7.75, "asymmetry": 0.79, "Vzz_axis": "at 72° to its shortest bond (to Se)", "isotope": "191Ir", "quadrupole_coupling_size_MHz": 153, "highest_NQR_line_MHz": 84.0}, "Ir2": {"Vzz_1e21_V_per_m2": -8.67, "asymmetry": 0.55, "Vzz_axis": "along b", "isotope": "191Ir", "quadrupole_coupling_size_MHz": 171, "highest_NQR_line_MHz": 89.8}, "Te1": {"Vzz_1e21_V_per_m2": 17.4, "asymmetry": 0.55}, "Te2": {"Vzz_1e21_V_per_m2": 31.2, "asymmetry": 0.15}, "Se": {"Vzz_1e21_V_per_m2": 15.6, "asymmetry": 0.9}}}, "structure": {"cell": {"a": 19.572, "b": 3.942, "c": 5.279, "beta": 92.43}, "sites": [["Ir", "2a", 0, 0, 0], ["Ir", "4i", 0.341, 0, 0.5138], ["Te", "4i", 0.2201, 0, 0.7408], ["Te", "4i", 0.4547, 0, 0.2789], ["Se", "4i", 0.1191, 0, 0.2138]], "relaxed_in": "r²SCAN", "starting_structure": "a calculated one, made by putting other elements into a structure from the Materials Project or the Crystallography Open Database and relaxing it with the learned potential PET-OMat"}, "ground_state": {"method": "r²SCAN", "program": "dft", "energy_above_hull_meV_per_atom": 0, "magnetic_order": "none"}, "notes_on_the_results": {"notes": ["By Löwdin's projections in the DFT code, Ir1's d orbitals hold 8.07 electrons, and dxy + dx²−y² − (dxz + dyz)/2 − dz² is 0.00, with z along the axis of Vzz; Ir2's d orbitals hold 8.09 electrons, and dxy + dx²−y² − (dxz + dyz)/2 − dz² is +0.03, with z along the axis of Vzz. These counts move charge from anions to cations, so they compare only between sites with like neighbours, and to about 0.03 electron. A positive imbalance makes Vzz more positive, but uneven p orbitals, which aren't counted, often outweigh it.", "The gradient at Ir1 and Ir2 is less sure than the known error says.", "At Te1, Te2 and Se, a coarser mesh of k-points may change the gradient by up to a quarter, or by 0.04 × 10²¹ V/m² where it is small.", "Where the asymmetry is near 1, Vzz's sign and axis say little."]}, "run_times": {"this_property": ["r²SCAN single point with electric field gradients (9 atoms, 1,980 k-points): 25 s on 16 vCPUs (AMD EPYC).", "r²SCAN single point with electric field gradients on a coarser k-mesh as a check (9 atoms, 960 k-points): 2.8 min on 4 vCPUs (Intel Xeon).", "r²SCAN single point (9 atoms, 450 k-points): 15 s on 16 vCPUs (AMD EPYC).", "Together these used 22 vCPU-minutes."]}}